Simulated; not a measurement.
{"formula": "BiFeOTe2", "space_group": "P1", "property": "surface energy and work function", "of": {"face": "(0 0 1)", "terminations": ["Te, with Fe at 0.53 Å beneath it as cut", "Te, with Bi at 0.54 Å beneath it as cut"]}, "method": {"name": "r²SCAN on a slab", "program": "dft", "known_error": "In our r²SCAN tests on four faces of Fe and Ni, work functions were 0.25 to 1.0 eV too low, and Fe's mean surface energy matched measurement; other magnets' are untested."}, "notes": ["The slab was started in the crystal's magnetic order, and no other was tried at the face.", "The surface stress is rough: in our test on one face of a metal, it went from 0.8 to 1.9 N/m with the mesh and the thickness.", "The moments are sizes, for each element's outermost atoms, however deep those lie. Each is within a sphere whose radius is about 0.4 of its atom's shortest bond, so a change in that bond at the face changes the value by that alone.", "The cut breaks 4.3 Fe–Te (2.88 Å) bonds per nm², besides 4.3 Bi–Te (3.45 Å) contacts, for the two new faces together.", "The slab's two sides differ, so its energy and stress are their means, and any pair of numbers is in the order of the terminations.", "The slab is bare and stoichiometric. A learned potential (PET-OMat) chose its cut and starting positions, from which r²SCAN relaxed it, with its middle held. A reconstruction may have been missed, and no other thickness was tried.", "The values leave out spin–orbit coupling.", "The remaining notes are on the crystal's structure and ground state.", "r²SCAN can give a metal moments that are too large, or that the real one lacks, and can choose the wrong order."], "caution": "Some of these results are doubtful; see the notes after them.", "structure": {"cell": {"a": 4.001, "b": 6.114, "c": 9.897, "alpha": 90.23, "beta": 90.04, "gamma": 106.41}, "sites": [["Bi", "1a", 0, 0, 0], ["Bi", "1a", 0.3997, 0.0055, 0.3227], ["Fe", "1a", 0.2135, 0.5037, 0.1602], ["Fe", "1a", 0.7047, 0.5032, 0.663], ["O", "1a", 0.0559, 0.1792, 0.1994], ["O", "1a", 0.3499, 0.8292, 0.122], ["Te", "1a", 0.1016, 0.2195, 0.608], ["Te", "1a", 0.3033, 0.7884, 0.7162], ["Te", "1a", 0.6359, 0.3912, 0.9458], ["Te", "1a", 0.7625, 0.6172, 0.3767]], "relaxed_in": "r²SCAN", "starting_structure": "a calculated one, made by putting other elements into a structure from the Materials Project or the Crystallography Open Database and relaxing it with the learned potential PET-OMat", "slab": {"atoms": 40, "thickness_A": 19.8, "surface_cell": {"a": 6.11, "b": 8.0, "gamma": 106.4}}}, "values": {"mean_surface_energy_J_per_m2": 0.095, "work_function_eV": [5.06, 4.59], "mean_tensile_surface_stress_averaged_over_directions_N_per_m": 0.5, "outer_atoms_move_out_from_slab_middle_A": [{"Te": 0.15}, {"Te": 0.18}], "moment_within_spheres_of_topmost_atoms_μB": [{"Fe": 3.08}, {"Fe": 3.15}], "their_moment_within_spheres_in_the_crystal_μB": [{"Fe": 3.06}, {"Fe": 3.14}]}, "ground_state": {"method": "r²SCAN", "program": "dft", "energy_above_hull_meV_per_atom": 271, "magnetic_order": "antiferromagnetic"}, "notes_on_the_results": {"notes": ["The surface energy is so low that long-range dispersion forces, which r²SCAN lacks, may add much to it.", "The atoms of so soft a crystal can stay where the learned potential left them, with forces under the limit, so the outer atoms' moves are unsure.", "Another cut of this face gives 0.093 J/m², as the mean of its two sides.", "The remaining notes are on the crystal's structure and ground state.", "The crystal's relaxation began in space group C2/m with 10 atoms in the primitive cell, and didn't keep that symmetry."]}, "run_times": {"this_property": ["The learned potential PET-OMat, first guess at the structure, which DFT may not use (20 atoms): 17 s on 4 vCPUs (Intel Xeon).", "The learned potential PET-OMat, screening and relaxations of candidate slabs, 4 runs: from 75 s (at most 96 atoms, 1 face) to 4.4 min (at most 96 atoms, 13 faces) on 16 vCPUs (AMD EPYC), summing to 9.6 min.", "r²SCAN relaxation in a fixed cell, 6 runs (spin-polarised, cell with vacuum): from 3.6 min (40 atoms, 30 k-points, 9 steps) to 15 min (60 atoms, 20 k-points, 15 steps) on 16 vCPUs (AMD EPYC), summing to 55 min.", "r²SCAN single point, 9 runs (spin-polarised): from 3.1 min (40 atoms, 63 k-points, cell with vacuum) to 8.1 min (40 atoms, 42 k-points, cell with vacuum) on 16 vCPUs (AMD EPYC), summing to 49 min.", "Together these used 30 vCPU-hours.", "These runs were for 6 cuts of its faces together."]}}